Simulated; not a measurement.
{"formula": "BaAgB9O15", "space_group": "R3c", "property": "electric field gradients and quadrupole couplings", "method": {"name": "r²SCAN", "program": "dft", "known_error": "In our tests on 74 crystals, 83 quadrupole couplings of various elements lay typically 10% from the measured ones, and within 25% four times in five, though small ones can be far off."}, "notes": ["The gradients are for atoms at rest. Vzz is the tensor's principal value of largest size. A coupling is the size of eQVzz/h, for the isotope's tabulated quadrupole moment Q (Stone, IAEA, INDC(NDS)-0833, 2021). A site's number counts its element's sites in the structure's order.", "The remaining notes are on the crystal's structure and ground state.", "r²SCAN puts Cu's and Ag's filled d levels too high, so such a compound's gap is typically 0.8 to 1.5 eV too narrow, and can close."], "values": {"sites": {"Ag": {"Vzz_1e21_V_per_m2": 7.05, "asymmetry": 0.0}, "Ba": {"Vzz_1e21_V_per_m2": 14.1, "asymmetry": 0.0, "isotope": "137Ba", "quadrupole_coupling_size_MHz": 80.2, "highest_NQR_line_MHz": 40.1}, "B1": {"Vzz_1e21_V_per_m2": 2.6, "asymmetry": 0.25, "Vzz_axis": "at 89° to its shortest bond (to O)", "isotope": "11B", "quadrupole_coupling_size_MHz": 2.55, "highest_NQR_line_MHz": 1.29}, "B2": {"Vzz_1e21_V_per_m2": 0.21, "asymmetry": 0.36, "Vzz_axis": "at 49° to its shortest bond (to O)", "isotope": "11B", "quadrupole_coupling_size_MHz": 0.211, "highest_NQR_line_MHz": 0.108}, "B3": {"Vzz_1e21_V_per_m2": 2.61, "asymmetry": 0.22, "Vzz_axis": "at 88° to its shortest bond (to O)", "isotope": "11B", "quadrupole_coupling_size_MHz": 2.56, "highest_NQR_line_MHz": 1.29}, "O1": {"Vzz_1e21_V_per_m2": 8.24, "asymmetry": 0.61, "isotope": "17O", "quadrupole_coupling_size_MHz": 5.1, "highest_NQR_line_MHz": 1.44}, "O2": {"Vzz_1e21_V_per_m2": 8.37, "asymmetry": 0.59, "isotope": "17O", "quadrupole_coupling_size_MHz": 5.18, "highest_NQR_line_MHz": 1.47}, "O3": {"Vzz_1e21_V_per_m2": 8.55, "asymmetry": 0.57, "isotope": "17O", "quadrupole_coupling_size_MHz": 5.29, "highest_NQR_line_MHz": 1.5}, "O4": {"Vzz_1e21_V_per_m2": 7.42, "asymmetry": 0.25, "isotope": "17O", "quadrupole_coupling_size_MHz": 4.59, "highest_NQR_line_MHz": 1.36}, "O5": {"Vzz_1e21_V_per_m2": 7.85, "asymmetry": 0.74, "isotope": "17O", "quadrupole_coupling_size_MHz": 4.86, "highest_NQR_line_MHz": 1.34}}}, "structure": {"cell": {"a": 11.238, "c": 17.462}, "sites": [["Ag", "6a", 0, 0, 0.009], ["Ba", "6a", 0, 0, 0.2153], ["B", "18b", 0.0539, 0.4504, 0.0374], ["B", "18b", 0.1075, 0.3351, 0.7636], ["B", "18b", 0.1188, 0.3804, 0.1528], ["O", "18b", 0.0082, 0.2522, 0.1481], ["O", "18b", 0.0866, 0.4097, 0.3804], ["O", "18b", 0.094, 0.5353, 0.976], ["O", "18b", 0.1507, 0.4744, 0.0936], ["O", "18b", 0.2041, 0.4272, 0.2143]], "relaxed_in": "r²SCAN", "starting_structure": "a guess, made by putting other elements into another crystal's structure, and relaxing or resizing it with learned potentials"}, "ground_state": {"method": "r²SCAN", "program": "dft", "energy_above_hull_meV_per_atom": 0, "magnetic_order": "none"}, "notes_on_the_results": {"notes": ["By Löwdin's projections, B1's p orbital along the axis of Vzz holds 0.50 electrons, and the two across it 0.61 each on average; B2's p orbital along the axis of Vzz holds 0.57 electrons, and the two across it 0.57 each on average; B3's p orbital along the axis of Vzz holds 0.50 electrons, and the two across it 0.61 each on average. These counts move charge from anions to cations, so they compare only between sites with like neighbours, and to about 0.03 electron. In our tests an imbalance of under 0.2 electron followed the gradient poorly."]}, "run_times": {"this_property": ["r²SCAN single point with electric field gradients (52 atoms, 80 k-points): 23 s on 16 vCPUs (AMD EPYC).", "r²SCAN single point (52 atoms, 80 k-points): 32 s on 16 vCPUs (AMD EPYC).", "Together these used 15 vCPU-minutes."]}}